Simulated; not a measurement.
{"formula": "C9H11N3O2", "space_group": "Cc", "property": "electric field gradients and quadrupole couplings", "method": {"name": "r²SCAN+rVV10", "program": "dft", "known_error": "In our tests on 74 crystals, 83 quadrupole couplings of various elements lay typically 10% from the measured ones, and within 25% four times in five, though small ones can be far off."}, "notes": ["The gradients are for atoms at rest. Vzz is the tensor's principal value of largest size. A coupling is the size of eQVzz/h, for the isotope's tabulated quadrupole moment Q (Stone, IAEA, INDC(NDS)-0833, 2021). A site's number counts its element's sites in the structure's order.", "Our tests had no ²H, and no ¹⁴N in a molecule. Where water or a CH₃, NH₃ or NH₄ group turns, a measured coupling is an average, and can be far smaller.", "The remaining notes are on the crystal's structure and ground state.", "In a crystal of molecules, the gap in r²SCAN+rVV10 was typically 35 to 45% narrower than by G₀W₀ in our tests."], "values": {"sites": {"C1": {"Vzz_1e21_V_per_m2": 0.74, "asymmetry": 0.42}, "C2": {"Vzz_1e21_V_per_m2": 2.79, "asymmetry": 0.26}, "C3": {"Vzz_1e21_V_per_m2": -2.96, "asymmetry": 0.12}, "C4": {"Vzz_1e21_V_per_m2": -1.96, "asymmetry": 0.37}, "C5": {"Vzz_1e21_V_per_m2": 2.89, "asymmetry": 0.06}, "C6": {"Vzz_1e21_V_per_m2": 2.39, "asymmetry": 0.3}, "C7": {"Vzz_1e21_V_per_m2": 1.97, "asymmetry": 0.42}, "C8": {"Vzz_1e21_V_per_m2": 2.52, "asymmetry": 0.28}, "C9": {"Vzz_1e21_V_per_m2": 2.25, "asymmetry": 0.26}, "H1": {"Vzz_1e21_V_per_m2": 3.19, "asymmetry": 0.22, "isotope": "2H", "quadrupole_coupling_size_MHz": 0.22, "highest_NQR_line_MHz": 0.177}, "H2": {"Vzz_1e21_V_per_m2": 3.6, "asymmetry": 0.18, "isotope": "2H", "quadrupole_coupling_size_MHz": 0.249, "highest_NQR_line_MHz": 0.198}, "H3": {"Vzz_1e21_V_per_m2": 2.79, "asymmetry": 0.04, "isotope": "2H", "quadrupole_coupling_size_MHz": 0.193, "highest_NQR_line_MHz": 0.147}, "H4": {"Vzz_1e21_V_per_m2": 2.54, "asymmetry": 0.23, "isotope": "2H", "quadrupole_coupling_size_MHz": 0.175, "highest_NQR_line_MHz": 0.141}, "H5": {"Vzz_1e21_V_per_m2": 2.76, "asymmetry": 0.03, "isotope": "2H", "quadrupole_coupling_size_MHz": 0.191, "highest_NQR_line_MHz": 0.145}, "H6": {"Vzz_1e21_V_per_m2": 2.87, "asymmetry": 0.07, "isotope": "2H", "quadrupole_coupling_size_MHz": 0.199, "highest_NQR_line_MHz": 0.152}, "H7": {"Vzz_1e21_V_per_m2": 2.8, "asymmetry": 0.08, "isotope": "2H", "quadrupole_coupling_size_MHz": 0.194, "highest_NQR_line_MHz": 0.149}, "H8": {"Vzz_1e21_V_per_m2": 2.68, "asymmetry": 0.07, "isotope": "2H", "quadrupole_coupling_size_MHz": 0.185, "highest_NQR_line_MHz": 0.142}, "H9": {"Vzz_1e21_V_per_m2": 2.9, "asymmetry": 0.06, "isotope": "2H", "quadrupole_coupling_size_MHz": 0.2, "highest_NQR_line_MHz": 0.153}, "H10": {"Vzz_1e21_V_per_m2": 2.86, "asymmetry": 0.08, "isotope": "2H", "quadrupole_coupling_size_MHz": 0.198, "highest_NQR_line_MHz": 0.152}, "H11": {"Vzz_1e21_V_per_m2": 2.79, "asymmetry": 0.03, "isotope": "2H", "quadrupole_coupling_size_MHz": 0.193, "highest_NQR_line_MHz": 0.146}, "O1": {"Vzz_1e21_V_per_m2": 19.3, "asymmetry": 0.6, "isotope": "17O", "quadrupole_coupling_size_MHz": 11.9, "highest_NQR_line_MHz": 3.37}, "O2": {"Vzz_1e21_V_per_m2": 20.2, "asymmetry": 0.79, "isotope": "17O", "quadrupole_coupling_size_MHz": 12.5, "highest_NQR_line_MHz": 3.43}, "N1": {"Vzz_1e21_V_per_m2": -8.97, "asymmetry": 0.21, "Vzz_axis": "at 89° to the line to its nearest atom, an H", "isotope": "14N", "quadrupole_coupling_size_MHz": 4.43, "highest_NQR_line_MHz": 3.55}, "N2": {"Vzz_1e21_V_per_m2": 10.6, "asymmetry": 0.44, "Vzz_axis": "at 55° to its shortest bond (to C)", "isotope": "14N", "quadrupole_coupling_size_MHz": 5.24, "highest_NQR_line_MHz": 4.5}, "N3": {"Vzz_1e21_V_per_m2": -12.1, "asymmetry": 0.43, "Vzz_axis": "at 35° to its shortest bond (to C)", "isotope": "14N", "quadrupole_coupling_size_MHz": 5.96, "highest_NQR_line_MHz": 5.11}}}, "structure": {"cell": {"a": 8.68, "b": 19.217, "c": 6.824, "beta": 127.75}, "sites": [["C", "4a", 0, 0.0704, 0], ["C", "4a", -0.0019, 0.1262, 0.8448], ["C", "4a", 0.0063, 0.231, 0.5619], ["C", "4a", 0.0376, 0.3524, 0.4702], ["C", "4a", 0.0744, 0.1133, 0.7177], ["C", "4a", 0.0791, 0.1646, 0.5786], ["C", "4a", 0.0844, 0.3798, 0.7007], ["C", "4a", 0.4195, 0.3081, 0.3188], ["C", "4a", 0.4199, 0.2563, 0.1766], ["H", "4a", 0.0117, 0.4044, 0.0374], ["H", "4a", 0.0209, 0.2674, 0.2862], ["H", "4a", -0.0875, 0.0849, 0.059], ["H", "4a", 0.0568, 0.4853, 0.3978], ["H", "4a", 0.1489, 0.0601, 0.1659], ["H", "4a", 0.1362, 0.0627, 0.7334], ["H", "4a", 0.1452, 0.154, 0.4886], ["H", "4a", 0.1661, 0.348, 0.8675], ["H", "4a", 0.3505, 0.2976, 0.4053], ["H", "4a", 0.3502, 0.2068, 0.1521], ["H", "4a", 0.4412, 0.4782, 0.396], ["O", "4a", 0.093, 0.4641, 0.9265], ["O", "4a", 0.4777, 0.1328, 0.6042], ["N", "4a", 0.0222, 0.2825, 0.4292], ["N", "4a", 0.025, 0.398, 0.3207], ["N", "4a", 0.0314, 0.4421, 0.697]], "relaxed_in": "r²SCAN+rVV10", "starting_structure": "a measured one from the Crystallography Open Database"}, "ground_state": {"method": "r²SCAN+rVV10", "program": "dft", "energy_above_hull_meV_per_atom": 320, "magnetic_order": "none"}, "notes_on_the_results": {"notes": ["By Löwdin's projections, N1's p orbital along the axis of Vzz holds 1.64 electrons, and the two across it 1.23 each on average; N2's p orbital along the axis of Vzz holds 0.90 electrons, and the two across it 1.40 each on average; N3's p orbital along the axis of Vzz holds 1.55 electrons, and the two across it 1.02 each on average. These counts move charge from anions to cations, so they compare only between sites with like neighbours, and to about 0.03 electron. In our tests such counts followed large changes of a gradient, but not always those of about 10%.", "The remaining notes are on the crystal's structure and ground state.", "Its volume ends 8% smaller than in the measured structure from which it began. The calculation leaves out thermal and zero-point expansion."]}, "run_times": {"this_property": ["r²SCAN+rVV10 single point with electric field gradients (50 atoms, 90 k-points): 26 s on 16 vCPUs (AMD EPYC).", "r²SCAN+rVV10 single point (50 atoms, 90 k-points): 31 s on 16 vCPUs (AMD EPYC).", "Together these used 15 vCPU-minutes."]}}